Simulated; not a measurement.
{"what": "Modifying a surface, as before an etch: added HF, on bare 4H-SiC(11-20)", "coverage": "12 HF molecules in the cell, which is 11.2 per nm², or 6 for each (1×1) cell of the unreconstructed face", "series": "The coverage changes, through 1, 4, 8, 12 and 16 in the cell.", "method": "Plane-wave PAW DFT in our DFT code, with a smooth cutoff centred on 570 eV, a Γ-centred 3×3 mesh, a dipole correction, and Gaussian smearing of 0.02 eV, extrapolated to zero. Slabs and gases were relaxed in r²SCAN+rVV10. RPBE, rev-vdW-DF2 and HSE06 are single points on the r²SCAN+rVV10 structures and lattice, and of those only rev-vdW-DF2 has dispersion. The cell keeps the untreated lattice, so a modified layer can be strained. Energies have no zero-point, thermal or spin–orbit terms, and none is a barrier. Each slab's energy had a search for lower electronic states, spin-polarised ones included (a lighter one in HSE06). Each gas is the lowest of a few shapes, in each functional's own lowest spin, which needn't be the measured ground state.", "starting_surface": "C₅₆Si₅₆, over 107.2 Å². The slab was cut from the bulk crystal, with 7 atomic layers and a bare, relaxed back. The lowest 3 are held. The best arrangements from annealing with the learned potential PET-MAD-S were at most 0.01 eV lower in DFT.", "search": "Basin hopping with short anneals, on the learned potentials PET-MAD-XS and PET-MAD-S (1.6), which have no spin, tried 16,040 structures, with the added atoms on the surface, in its bonds and beneath it. From the lowest, 200 more were tried on another learned potential. The lowest structures with other added elements were also tried here, first on a learned potential. The structure shown was missed by this coverage's own search, and made from the lowest with another element in the added one's place. The surface's own atoms could move, but none was added or lost. A structure didn't count if a molecule had come off (but for a hydride that hydrogen bonds hold), if two like added atoms had bonded, if one lay among the held atoms, or if it stood over 6 Å above the starting top. DFT calculated 22 of them and relaxed 3, with PET-MAD-S choosing the optimiser's steps. The lowest in this cell needn't be the real surface's form, nor one that it can reach.", "known_errors": "This kind's check against measurements passed for structures, and missed for energies and levels. In r²SCAN+rVV10, 25 bond lengths of adatoms on metals, Si and Ge were off by a mean 1.3% (0.03 Å), and the commonest site was right in all 30 layers, though for I on Ni(100) the lowest structure was a rebuilt one, and not the measured overlayer. It overbound H, O, Cl and I on metals by a mean 12% of the bond to the free atom (0.41 eV in 14 cases, against a mark of 8%), and by 28% in the four with a halogen. On those 14, rev-vdW-DF2 erred by 12% and RPBE by 5%. They take the lowest calculated coverage, which can be below the measured one. In r²SCAN+rVV10, eight changes of a work function, ionisation energy or electron affinity were off by a mean 38% (0.51 eV, against a mark of 25%), and 11 of 12 measured signs were right. The largest error was 87% (2.6 eV), for O on diamond, where the search found a rebuilt layer that the real surface needn't have. No binding energy was checked on a semiconductor. Against nine measured enthalpies of reactions among main-group gases, the bare electronic energies were off by a mean 2% (0.16 eV) in r²SCAN+rVV10, 8% in RPBE, 5% in rev-vdW-DF2 and 2% in HSE06. Against four of tungsten's fluorides, which also lack spin–orbit coupling, r²SCAN+rVV10 overbound by a mean 7% (0.9 eV). Removal energies haven't been checked against measurements, and aren't etch rates. They can jump by several eV between coverages, with how well the hole heals. Of about 1,600 whose remaining atoms another calculation also reached, a fifth were over 10% lower with the rest in its lowest known form. RPBE's removal energies can be far below the others'. In one test each on Si, TiN and HfO₂, relaxing the slabs in RPBE at its own volume raised them by 1, 5 and 19% (up to 0.65 eV), which closed under a fifth of that difference. A second search, twice as hard and from another seed, ended over 0.05 eV a cell above or below the first in 3 of 78 plain overlayers, and in 33 of 76 rebuilt layers. Those 33 differed by a median 3% of the mean reaction energy (0.04 eV), and four by over 10%. On the same structures and one k-point, VASP differed from our DFT code by a mean 0.7% in both 173 reaction energies (0.01 eV) and 100 removal energies (0.03 eV). Lower structures can still have been missed. A rebuilt layer's shift of levels depends on the structure that its search ended in, which all the methods share. In 76 such layers a second search moved it by a mean 22% (0.24 eV) in r²SCAN+rVV10, and by up to 2 eV, with a change of sign. It moved 78 plain overlayers' shifts by a mean 4%, and seven of those by 0.05 to 0.5 eV.", "lowest_structure_in_r²SCAN+rVV10": "Back bonds broken in the cell: 4. Added atoms that lie beneath a neighbour: 1. Atoms other than H, N, O, S and halogens that lie over 1.2 Å from the starting places that they best match: 1 C (up to 3.3 Å; 1 lifted by over 1.5 Å, and at most 2.3) and 2 Si (up to 4.4 Å; 2 lifted by over 1.5 Å, and at most 3.9). Still whole: 0 of the 12 HF.", "reaction_energies_eV (negative is downhill)": [{"reaction": "HF(g) → HF(surface, split or whole)", "mean_from_the_starting_surface": {"r²SCAN+rVV10": -3.17, "RPBE": -2.6, "rev-vdW-DF2": -2.92, "HSE06": -2.95}, "methods_on_its_sign": "they agree", "mean_from_8_to_12_in_the_cell": {"r²SCAN+rVV10": -1.32, "RPBE": -1.0, "rev-vdW-DF2": -1.16, "HSE06": -1.12}}], "taking_off_an_atom": {"about": "The energy to take one atom of the surface into the gas, alone or with ligands from within 5 Å. PET-MAD-S ranked up to 12 unlike atoms that have enough within that reach, mostly with only their own and the nearest others, and DFT relaxed what the easiest of those left behind. That had no further search, so each value is an upper bound on its reaction's energy in this cell. A lone atom was taken from a modified site. Bonds and moves are net changes, since a like atom can drop into the hole. Only these products were tried.", "from_this_surface": [{"leaves_as": "SiF₃(g)", "its_unpaired_electrons_in_r²SCAN+rVV10": 1, "energy_eV": {"r²SCAN+rVV10": 4.2, "RPBE": 3.57, "rev-vdW-DF2": 4.16, "HSE06": 4.03}, "methods_on_the_sign": "they agree", "bonds_cut": {"C–Si": 1}, "its_ligands": "It had 3 of its 3 ligands already.", "atoms_tried": 8, "largest_move_of_the_rest_Å": 1.42}, {"leaves_as": "SiF₄(g)", "its_unpaired_electrons_in_r²SCAN+rVV10": 0, "energy_eV": {"r²SCAN+rVV10": 2.98, "RPBE": 2.16, "rev-vdW-DF2": 2.7, "HSE06": 2.65}, "methods_on_the_sign": "they agree", "bonds_cut": {"C–Si": 1, "Si–F": 1}, "its_ligands": "It had 3 of its 4 ligands, and took 1 from other atoms.", "atoms_tried": 8, "largest_move_of_the_rest_Å": 1.38}, {"leaves_as": "CF₄(g)", "its_unpaired_electrons_in_r²SCAN+rVV10": 0, "energy_eV": {"r²SCAN+rVV10": 10.49, "RPBE": 9.24, "rev-vdW-DF2": 9.78, "HSE06": 9.87}, "methods_on_the_sign": "they agree", "bonds_cut": {"C–Si": 2, "C–H": 2, "Si–F": 4}, "net_bonds_gained_by_the_rest": {"Si–Si": 1, "Si–H": 2}, "its_ligands": "It had none of its 4 ligands, and took 4 from other atoms.", "atoms_tried": 8, "largest_move_of_the_rest_Å": 1.84}], "from_the_starting_surface": [{"leaves_as": "Si(g)", "its_unpaired_electrons_in_r²SCAN+rVV10": 2, "energy_eV": {"r²SCAN+rVV10": 7.31, "RPBE": 6.17, "rev-vdW-DF2": 6.78, "HSE06": 7.17}, "methods_on_the_sign": "they agree", "bonds_cut": {"C–Si": 3}, "net_bonds_gained_by_the_rest": {"C–C": 2, "C–Si": -2}, "atoms_tried": 3, "largest_move_of_the_rest_Å": 2.42, "with_the_rest_in_its_lowest_known_form": {"about": "Another calculation reached a lower structure of the remaining atoms, by taking SiS off the surface with added S (1 in the cell). Getting there from this one may take several hops, which weren't calculated.", "energy_eV": {"r²SCAN+rVV10": 7.08, "RPBE": 5.91, "rev-vdW-DF2": 6.54, "HSE06": 6.98}}}]}, "the_modified_layer": {"about": "All in r²SCAN+rVV10, as means over each group. For the surface's own atoms, two numbers are the values before and after the modification. Bonds are judged by distance. A back bond joins two of the starting surface's atoms, other than H and terminal groups, and counts as broken once it's 25% longer or another atom has gone into it. ICOHP (more negative for a stronger covalent bond, and not a bond energy) and the bond order ICOBI come from our DFT code's own, still provisional projection, and compare only between bonds of the same elements. Bader's charges are left out where their basins are in doubt. Löwdin's depend on the projection, and show only trends.", "added_atoms": [{"atoms": "12 F, bonded to 1 Si", "height_over_those_Å": 0.99, "Bader_charge_e": -0.87, "Löwdin_charge_e": -0.47, "F–Si": {"length_Å": 1.595, "range_Å": [1.57, 1.62], "ICOHP_eV": -8.73, "ICOBI": 0.66}}, {"atoms": "11 H, bonded to 1 C", "height_over_those_Å": 0.67, "Bader_charge_e": 0.07, "Löwdin_charge_e": 0.23, "H–C": {"length_Å": 1.094, "ICOHP_eV": -8.36, "ICOBI": 0.88}}, {"atoms": "1 H, bonded to 1 C, with at least one of those over 0.6 Å above it", "height_over_those_Å": -0.85, "Bader_charge_e": 0.02, "Löwdin_charge_e": 0.2, "H–C": {"length_Å": 1.092, "ICOHP_eV": -8.62, "ICOBI": 0.91}}], "lowest_and_highest_added_atom_over_the_starting_top_Å": [-0.74, 4.86], "mean_distance_to_the_nearest_like_added_atom_Å": {"H": 2.18, "F": 2.79}, "the_surface's_atoms": [{"atoms": "8 C, bonded to 1 H of the added atoms", "rise_Å": -0.03, "Bader_charge_e": [-2.79, -2.24], "change_of_Löwdin_charge_e": 0.04, "back_bonds_an_atom": {"before": 3.2, "kept": 3.0, "broken": 0.2}, "kept_back_bonds": {"to": "Si", "length_Å": [1.818, 1.86], "ICOHP_eV": [-8.21, -7.45], "ICOBI": [0.973, 0.836]}}, {"atoms": "1 C, bonded to 2 H of the added atoms", "rise_Å": 0.01, "Bader_charge_e": [-2.78, -1.54], "change_of_Löwdin_charge_e": 0.16, "back_bonds_an_atom": {"before": 3.0, "kept": 2.0, "broken": 1.0}, "kept_back_bonds": {"to": "Si", "length_Å": [1.817, 1.859], "ICOHP_eV": [-8.15, -7.54], "ICOBI": [0.957, 0.862]}}, {"atoms": "1 lifted C, bonded to 2 H of the added atoms", "rise_Å": 2.29, "Bader_charge_e": [-2.74, -1.53], "change_of_Löwdin_charge_e": 0.05, "back_bonds_an_atom": {"before": 3.0, "kept": 2.0, "broken": 1.0}, "kept_back_bonds": {"to": "Si", "length_Å": [1.761, 1.842], "ICOHP_eV": [-9.2, -7.7], "ICOBI": [1.15, 0.825]}}, {"atoms": "7 Si, bonded to 1 F of the added atoms", "rise_Å": 0.15, "Bader_charge_e": [2.77, 3.05], "change_of_Löwdin_charge_e": 0.25, "back_bonds_an_atom": {"before": 3.1, "kept": 3.0, "broken": 0.1}, "kept_back_bonds": {"to": "C", "length_Å": [1.805, 1.857], "ICOHP_eV": [-8.34, -7.45], "ICOBI": [1.002, 0.829]}}, {"atoms": "1 lifted Si, bonded to 2 F of the added atoms", "rise_Å": 2.06, "Bader_charge_e": [2.74, 3.17], "change_of_Löwdin_charge_e": 0.57, "back_bonds_an_atom": {"before": 3.0, "kept": 2.0, "broken": 1.0}, "kept_back_bonds": {"to": "C", "length_Å": [1.762, 1.854], "ICOHP_eV": [-9.25, -7.59], "ICOBI": [1.155, 0.821]}}, {"atoms": "1 lifted Si, bonded to 3 F of the added atoms", "rise_Å": 3.88, "Bader_charge_e": [2.76, 3.29], "change_of_Löwdin_charge_e": 0.76, "back_bonds_an_atom": {"before": 3.0, "kept": 1.0, "broken": 2.0}, "kept_back_bonds": {"to": "C", "length_Å": [1.772, 1.833], "ICOHP_eV": [-8.88, -7.72], "ICOBI": [1.057, 0.819]}}], "broken_back_bonds_in_the_cell": 4}, "levels_eV": {"about": "The edges are the highest filled and lowest empty levels on the mesh, from the vacuum over the top face. The whole slab's are often states of its untreated back, so the upper half's take only levels with a third or more of their weight above about the starting slab's middle, and can jump by 1 eV or more as a level crosses that share. They are a thin slab's, which may be surface states, and aren't the bulk's ionisation energy or electron affinity.", "edges": {"r²SCAN+rVV10": {"before": {"whole_slab": [-5.64, -4.63], "upper_half": [-5.64, -4.63]}, "after": {"whole_slab": [-6.63, -5.31], "upper_half": [-7.29, -3.8]}}, "HSE06": {"before": {"whole_slab": [-5.95, -4.39], "upper_half": [-5.95, -4.39]}, "after": {"whole_slab": [-7.12, -5.24], "upper_half": [-7.81, -3.7]}}}, "rise_of_the_vacuum_level_over_the_held_atoms'_potential": {"r²SCAN+rVV10": 0.84, "RPBE": 0.86, "rev-vdW-DF2": 0.81, "HSE06": 1.01}}, "other_structures": {"others_that_r²SCAN+rVV10_relaxed_to_within_0.01_to_0.2_eV_a_cell": 0, "some_with_other_sites_or_bonds (which needn't be the next lowest)": [{"r²SCAN+rVV10_energy_above_this_one_eV_a_cell": 0.87, "added_atoms": "12 F bonded to 1 Si; 12 H bonded to 1 C. Broken bonds of the surface's own: 4."}]}, "structure": {"about": "Relaxed in r²SCAN+rVV10, in Cartesian Å, and without its 64 deepest atoms.", "cell": [[10.652, 0.0, 0.0], [0.0, 10.068, 0.0], [0.0, 0.0, 29.0]], "added": ["F 4.00 6.52 16.15", "F 3.77 4.10 15.43", "F 2.13 5.82 14.56", "F 4.50 8.66 14.01", "H 5.65 5.31 13.63", "F 6.77 7.71 13.47", "H 4.20 5.42 12.64", "F 2.82 3.01 12.57", "F 8.15 2.99 12.56", "F 0.72 0.48 12.55", "F 2.49 7.97 12.55", "F 6.10 0.41 12.54", "F 9.89 5.53 12.53", "H 5.81 2.51 12.15", "H 3.07 0.26 12.14", "H 2.18 5.30 12.13", "H 8.39 0.27 12.13", "H 0.49 2.83 12.12", "H 10.12 7.83 12.09", "H 5.50 4.08 11.49", "H 6.27 7.84 11.10", "F 7.27 5.55 11.00", "H 7.70 7.80 10.59", "H 4.92 5.36 10.55"], "others": ["Si 3.64 5.59 14.94", "C 4.72 5.88 13.48", "Si 5.23 7.61 13.07", "C 5.34 3.02 11.30", "C 5.24 8.16 11.30", "Si 3.58 2.48 11.25", "Si 8.90 2.49 11.24", "C 3.57 0.62 11.23", "Si 5.29 10.02 11.23", "C 8.90 0.63 11.23", "Si 10.63 10.04 11.22", "C 10.62 3.16 11.22", "Si 10.65 5.01 11.22", "Si 1.72 7.51 11.21", "C 0.01 8.20 11.21", "C 1.72 5.66 11.21", "Si 4.39 7.54 9.75", "C 2.67 3.13 9.74", "Si 6.22 2.49 9.74", "C 7.99 3.14 9.73", "C 6.22 0.59 9.73", "Si 2.65 10.06 9.73", "Si 0.89 2.51 9.72", "C 0.88 0.62 9.72", "C 2.63 8.18 9.72", "Si 7.99 10.06 9.72", "Si 2.65 5.01 9.72", "C 9.76 5.65 9.71", "Si 9.79 7.54 9.68", "Si 8.02 5.00 9.67", "C 4.39 5.68 9.66", "C 8.07 8.20 9.64", "C 5.32 8.17 8.21", "C 5.33 3.13 8.20", "Si 3.55 2.50 8.19", "C 7.10 5.64 8.19", "C 3.55 0.61 8.19", "Si 7.10 7.54 8.19", "Si 5.32 10.05 8.19", "C 8.88 0.62 8.18", "Si 8.88 2.51 8.18", "Si 5.33 5.02 8.18", "C 0.01 3.14 8.18", "C 1.78 5.65 8.18", "Si 10.65 10.06 8.18", "Si 1.78 7.54 8.17", "Si 0.01 5.02 8.17", "C 0.02 8.17 8.15"]}, "run_times": ["r²SCAN+rVV10 relaxation of the starting surface in our DFT code, with other functionals' single points (112 atoms): 855 s on 16 vCPUs (Intel Xeon).", "r²SCAN+rVV10 relaxations of a gas in our DFT code, with other functionals' single points, 5 runs (1 to 5 atoms): 69 to 1,851 s each on 8 vCPUs (AMD EPYC).", "relaxations with the treatment undone, on the learned potential PET-MAD-S (1.6): 26 s on 16 vCPUs (Intel Xeon).", "r²SCAN+rVV10 relaxations of the surfaces that products leave behind, in our DFT code, with other functionals' single points, 3 runs (111 to 132 atoms): 4,092 to 5,490 s each on 16 vCPUs (AMD EPYC 9755, Intel Xeon).", "HSE06 single points in our DFT code, from r²SCAN+rVV10's states, 2 runs (112 to 136 atoms): 55 to 117 s each on one H100.", "basin hopping on the learned potentials PET-MAD-XS and PET-MAD-S (1.6), 2 runs (136 atoms): 4,231 to 4,825 s each on 16 vCPUs (AMD EPYC).", "random changes to structures, with no calculation: 12 s on 4 vCPUs (AMD EPYC).", "relaxations with a learned potential, and not DFT, 4 runs (136 atoms): 1 to 25 s each on one shared H100.", "r²SCAN+rVV10 relaxations of a coverage's candidates in our DFT code, with other functionals' single points, 3 runs (136 atoms): 650 to 3,345 s each on 16 vCPUs (AMD EPYC, Intel Xeon, Intel Xeon 6975P-C)."]}